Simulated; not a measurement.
{"formula": "Fe3(PO4)2·8H2O", "space_group": "C2/m", "property": "orbital make-up of the electronic states", "method": {"name": "r²SCAN+U+rVV10 (U = 2.5 eV on Fe), with Löwdin's projections of the states", "program": "our DFT code", "known_error": "In our tests on eleven compounds of Cr to Ni, VASP's U, which acts on other orbitals than our DFT code's, gave the d states 1 to 9 points more of the valence edge, in one made the lowest empty state another band's, and moved the d states' centre up by up to 0.4 eV and the anion's p down by up to 0.6 in the five where those were compared, while another choice of orbitals often changes a share by 10 to 60% of itself."}, "notes": ["Our DFT code projects the states on free atoms' orbitals, made orthogonal by Löwdin's method, and our own script averages over energy, so counts and shares are approximate.", "A shell's centre is the mean energy of the middle 80% of its filled states, over all its element's atoms, and its marks are the means around their 10% and 90% points. Its count includes its share of the bonds, so a formally empty shell has one too.", "Energies are from the valence-band top, and states are counted down to −12 eV. A shell may have gaps between its marks, so its centre is a mean and needn't be a level. Weight in a distant band can pull a mark far out, and the centre too.", "The U lowers the filled states of the shell that it acts on and raises the empty ones, so these figures depend on its size.", "The shares of the highest filled and the lowest empty state are means over any states that are degenerate with them. Those within 0.3 eV can differ, since a flatter band nearby can outweigh that state.", "The rest of the states lies in shells that aren't named, such as most elements' outer s, or in no orbital, as between the atoms. At the lowest empty state it is so large that the named shells are a poor description. Most metals' empty p shells aren't projected on, so their neighbours' counts and shares take in part of that weight.", "The remaining notes are on the crystal's structure and ground state.", "In our tests on oxides, the gap in r²SCAN with a U missed measured ones by 0.5 eV on average, and was about as often too wide as too narrow.", "r²SCAN+U+rVV10 can choose the wrong magnetic order, or give one to a crystal that really has none."], "caution": "Some of these results are doubtful; see the notes after them.", "values": {"filled_shells": {"Fe 3d": {"electrons_per_atom": 6.2, "centre_eV": -3.26, "lower_mark_eV": -6.2, "upper_mark_eV": -0.4}, "H 1s": {"electrons_per_atom": 0.4, "centre_eV": -9.09, "lower_mark_eV": -10.1, "upper_mark_eV": -6.2}, "P 3p": {"electrons_per_atom": 1.1, "centre_eV": -6.88, "lower_mark_eV": -8.0, "upper_mark_eV": -4.2}, "O 2p": {"electrons_per_atom": 5.1, "centre_eV": -5.41, "lower_mark_eV": -9.4, "upper_mark_eV": -2.6}}, "shares_within_0.3_eV_of_the_valence_band_top_percent": {"Fe 3d": 93, "O 2p": 5, "the rest": 1}, "shares_within_0.3_eV_of_the_conduction_band_bottom_percent": {"Fe 3d": 92, "O 2p": 2, "H 1s": 2, "the rest": 4}, "shares_of_the_highest_filled_state_percent": {"Fe 3d": 93, "O 2p": 6, "the rest": 1}, "shares_of_the_lowest_empty_state_percent": {"H 1s": 34, "O 2p": 1, "Fe 3d": 1, "the rest": 63}, "other_spins_edge_below_the_valence_band_top_eV": 0.0, "other_spins_edge_above_the_conduction_band_bottom_eV": 0.01, "top_and_bottom_have_opposite_spins": false}, "structure": {"cell": {"a": 10.027, "b": 13.078, "c": 4.693, "beta": 104.25}, "sites": [["Fe", "2a", 0, 0, 0], ["Fe", "4g", 0, 0.3862, 0], ["H", "8j", 0.0399, 0.2137, 0.2894], ["H", "8j", 0.1295, 0.0845, 0.6343], ["H", "8j", 0.1317, 0.2971, 0.49], ["H", "8j", 0.1905, 0.1318, 0.9463], ["P", "4i", 0.3135, 0, 0.3753], ["O", "4i", 0.1563, 0, 0.3676], ["O", "4i", 0.3919, 0, 0.6985], ["O", "8j", 0.103, 0.1196, 0.7984], ["O", "8j", 0.1045, 0.2695, 0.29], ["O", "8j", 0.157, 0.4014, 0.7803]], "relaxed_in": "r²SCAN+U+rVV10 (U = 2.5 eV on Fe)", "starting_structure": "a measured one from the Crystallography Open Database"}, "ground_state": {"method": "r²SCAN+U+rVV10", "program": "our DFT code", "energy_above_hull_meV_per_atom": 0, "magnetic_order": "ferrimagnetic", "kind_of_order_is_decided_in_this_method": false}, "notes_on_the_results": {"notes": ["What a shell has below the lowest energy that is counted, as in the 2s bands of N, O and F, is left out, so its count can be short. That limit may run through a band here, so the marks and centres of H 1s may depend on it.", "The remaining notes are on the crystal's structure and ground state.", "The magnetic order is undecided, since the lowest states are too close to rank with confidence.", "In rougher runs, whose k-points may differ, another magnetic order has nearly the lowest one's energy, and a gap in r²SCAN+U+rVV10 that is about 0.4 eV narrower.", "The electrons with a U may settle in several states, and this is the lowest that a search found in this cell."]}, "run_times": {"this_property": ["Our DFT code, r²SCAN+U+rVV10 single point with density of states (37 atoms, 96 k-points, 588-point k-mesh for the density of states, spin-polarised): 3.1 min on 16 vCPUs (AMD EPYC)."]}}